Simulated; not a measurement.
{"formula": "Cu3Au2Ge", "space_group": "Cmmm", "property": "orbital make-up of the electronic states", "method": {"name": "r²SCAN, with Löwdin's projections of the states", "program": "our DFT code", "known_error": "In our tests on 61 crystals, our DFT code and VASP agreed within 0.05 eV on a centre and 1 point on a share nine times in ten, but another choice of orbitals often changes a share by 10 to 60% of itself, and typically moves a centre by 0.1 eV, or by 0.3 for an early metal's d and 0.7 for a metal's p."}, "notes": ["Our DFT code projects the states on free atoms' orbitals, made orthogonal by Löwdin's method, and our own script averages over energy, so counts and shares are approximate.", "A shell's centre is the mean energy of the middle 80% of its filled states, over all its element's atoms, and its marks are the means around their 10% and 90% points. Its count includes its share of the bonds, so a formally empty shell has one too.", "Energies are from the Fermi level, and states are counted down to −12 eV, or −17 for Ge 4s and Ge 4p. A shell may have gaps between its marks, so its centre is a mean and needn't be a level. Weight in a distant band can pull a mark far out, and the centre too.", "Densities of states are of both spins, and are converged to about 5%, except beside narrow peaks and in dips. Those at the Fermi level are averaged over about 0.1 eV, so beside a steep edge they take in its tail.", "The rest of the states lies in shells that aren't named, such as most elements' outer s, or in no orbital, as between the atoms. Most metals' empty p shells aren't projected on, so their neighbours' counts and shares take in part of that weight.", "These states are calculated without spin–orbit coupling, which would split Au 5d."], "values": {"filled_shells": {"Cu 3d": {"electrons_per_atom": 9.8, "centre_eV": -2.9, "lower_mark_eV": -4.6, "upper_mark_eV": -2.0}, "Au 5d": {"electrons_per_atom": 9.7, "centre_eV": -4.96, "lower_mark_eV": -6.6, "upper_mark_eV": -2.4}, "Ge 4s": {"electrons_per_atom": 1.7, "centre_eV": -8.6, "lower_mark_eV": -11.7, "upper_mark_eV": -1.5}, "Ge 4p": {"electrons_per_atom": 3.2, "centre_eV": -4.23, "lower_mark_eV": -7.9, "upper_mark_eV": -0.7}}, "states_at_the_fermi_level_per_eV_per_atom": 0.28, "mean_states_per_eV_per_atom_in_ranges_from_the_fermi_level": {"−1.5 to 0 eV": 0.38, "−0.3 to 0 eV": 0.31, "0 to 0.3 eV": 0.28, "0 to 1.5 eV": 0.24}, "shares_at_the_fermi_level_percent": {"Ge 4p": 27, "Cu 3d": 20, "Au 5d": 9, "Ge 4s": 7, "the rest": 38}, "states_at_the_fermi_level_per_eV_per_atom_of_its_element": {"Cu 3d": 0.11, "Au 5d": 0.076, "Ge 4s": 0.11, "Ge 4p": 0.45}}, "structure": {"cell": {"a": 4, "b": 12.064, "c": 7.138}, "sites": [["Cu", "4k", 0, 0, 0.2487], ["Cu", "8n", 0, 0.3265, 0.2621], ["Au", "2b", 0.5, 0, 0], ["Au", "2c", 0.5, 0, 0.5], ["Au", "4i", 0, 0.1665, 0], ["Ge", "4j", 0, 0.1582, 0.5]], "relaxed_in": "r²SCAN", "starting_structure": "a calculated one from the Alexandria database"}, "ground_state": {"method": "r²SCAN", "program": "our DFT code", "energy_above_hull_meV_per_atom": 74, "magnetic_order": "none"}, "notes_on_the_results": {"notes": ["Within 1.5 eV of the Fermi level the density of states, per eV and atom and averaged over about 0.1 eV, is highest (0.52) at the lower end of that range. Within 1.5 eV of the Fermi level it is lowest (0.22) at +1.05 eV.", "The remaining notes are on the crystal's structure and ground state.", "The crystal's relaxation began in space group C2/m with 12 atoms in the primitive cell, and ended within 0.03 Å of the higher symmetry of space group Cmmm."]}, "run_times": {"this_property": ["Our DFT code, r²SCAN single point with density of states (12 atoms, 405 k-points, 2,601-point k-mesh for the density of states): 2.0 min on 16 vCPUs (Intel Xeon)."]}}